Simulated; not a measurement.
{"material": "amorphous SiO₂/largely crystalline HfO₂ with an oxide layer of 50% Al and 50% Mg", "family": "dipole layers between amorphous silica and largely crystalline hafnia", "design": {"dopant": "Al", "codopant": "Mg", "share": 50}, "added_cations_1e14_per_cm2": {"Al": 3.63, "Mg": 3.63}, "method": "Learned potentials made this structure. NEP89 quenched the two films, and PET-MAD relaxed them, and then, with every mass set to 25 u, melted the middle of the stack at 5000 K, held it at 3200 K for 4.5 ps, cooled it to 1400 K in 9 ps and then to 100 K, and relaxed it. r²SCAN at 500 eV (PAW, Γ point, dipole correction) then relaxed it for up to 12 steps, towards 0.12 eV/Å. Atoms tagged 0 stayed where the potentials put them, and those tagged 2 moved as one body. The undoped stacks' and crystalline oxides' values were calculated beforehand in the DFT code, with the same PAW files. A threshold shift is the vacuum step of a blank, which is the same stack with a layer of HfO₂, less this stack's.", "check_against_measurements": "This method missed its check: for six elements, differences between mean shifts were 0.32 V off, where 0.25 was allowed and predicting no change gives 0.44. That supports a large change's direction, and not its size. The other quantities are unchecked. Measured with Al alone, in other stacks: +40 mV for each 10¹⁴/cm² (Suarez-Segovia et al., IEEE Electron Device Letters), and +0.12 V for 0.56 nm of its oxide (Zheng et al., IEEE Transactions on Electron Devices, 2022).", "limits": "There is no silicon channel, gate metal or fixed charge, and the layer was put at the interface by hand. The potentials have no explicit long-range electrostatics. PET-MAD's energies favour large dipoles more than r²SCAN's do, so it probably exaggerates differences between layers. The slab's free faces can set its gap. The melt's height is fixed by an assumed volume for each oxide, which the added thickness mostly repeats.", "note": "This is one small glass. Its step scatters from glass to glass by 0.6 to 1.2 V, depending on the layer, so only the mean of many is a prediction. A state's shares are as the DFT code divides it among the atoms, and another division would give other shares.", "zero_of_the_shifts": "The blank only adds HfO₂ to HfO₂, which should shift nothing, yet its vacuum step lies 0.26 ± 0.05 V from that of the stack with no layer, for an unknown cause. So the zero of these shifts is unsure by about that much, and those from the blank were mostly more negative than the measured ones.", "threshold_shift_of_all_cells_V": {"mean": -0.264, "standard_error": 0.083, "cells": 128, "mean_from_the_stack_with_no_layer": 0.0}, "r2SCAN": {"vacuum_step_hafnia_less_silica_eV": -2.318, "slab_gap_eV": 3.544, "highest_filled_state_shares": {"Si": 0.04, "O": 0.95, "Hf": 0.0, "Al": 0.0, "Mg": 0.01}, "lowest_empty_state_shares": {"Si": 0.0, "O": 0.41, "Hf": 0.59, "Al": 0.0, "Mg": 0.0}, "threshold_shift_V": 0.925, "largest_force_left_eV_per_angstrom": 0.085, "dopants": {"Al": {"effective_coordination_number": 3.86, "oxygen_bond_angstrom": 1.75, "share_of_its_oxygens_on_Si": 0.5, "share_of_its_oxygens_on_Hf": 0.5}, "Mg": {"effective_coordination_number": 4.22, "oxygen_bond_angstrom": 2.034, "share_of_its_oxygens_on_Si": 0.39, "share_of_its_oxygens_on_Hf": 0.67}}, "Si_O_Si_bridges": 41, "oxygens_on_one_Si": 14, "O_O_bonds": 0}, "structure_from_the_learned_potentials": {"cell_angstrom": [10.5, 10.5, 28.0], "elements": "Si O O O O O O O O O Si Si O Si O O O O O Si O O Si Si Si O O Si O O O O O Si Si Si Si O O O Si O Si O O Si O Si O O O O O O O Si Si O O Si O Si Si O O Si O O O O O Si Hf Hf O Hf Hf O O O Hf O Hf O O O O O O O O O O O Hf Hf O O O O O O O O O O O Hf O O O Hf O Hf Hf O Hf O O Hf O Hf Hf O O Hf O O Hf O O Hf Hf O Hf O O O Hf O Hf O O Hf Al O O O Al Mg O O O O Mg Al O O Mg Mg O Al", "tags": "010010000000111110100001100110100011110101010110101010110010011000011110111212122212222222211122112221121221121212111212122211122111212111121221111111111111111111", "positions_angstrom": [[1.001, 0.464, 6.222], [0.89, 8.988, 9.786], [0.733, 9.462, 5.596], [10.414, 1.648, 5.881], [2.033, 10.34, 12.778], [9.079, 9.995, 8.56], [3.467, 5.588, 7.435], [7.79, 6.24, 5.234], [2.524, 7.428, 5.609], [0.857, 7.606, 7.547], [3.625, 1.691, 6.686], [9.263, 5.832, 5.817], [8.25, 0.564, 11.947], [3.341, 0.221, 13.687], [6.402, 2.408, 12.235], [8.778, 3.258, 12.049], [7.179, 5.393, 12.2], [1.061, 4.887, 7.784], [0.305, 1.891, 13.119], [0.24, 6.236, 8.177], [2.949, 3.075, 7.173], [9.174, 3.035, 7.914], [0.988, 7.881, 5.945], [8.491, 4.799, 11.545], [2.785, 3.77, 11.161], [4.939, 6.402, 5.286], [7.831, 2.153, 5.856], [10.079, 1.066, 14.245], [0.184, 6.507, 9.77], [4.55, 7.909, 7.366], [4.868, 1.668, 10.151], [6.599, 3.22, 7.914], [0.977, 0.293, 7.828], [2.572, 4.368, 8.047], [7.888, 2.029, 11.541], [0.131, 10.304, 9.14], [0.849, 5.816, 12.673], [7.17, 9.076, 10.427], [10.41, 6.859, 5.224], [5.322, 8.2, 12.204], [3.802, 6.824, 6.401], [7.734, 2.165, 9.949], [9.294, 2.764, 6.29], [8.272, 4.661, 9.869], [5.089, 1.95, 6.018], [5.637, 8.466, 10.673], [2.885, 4.243, 9.62], [7.906, 3.385, 8.891], [8.504, 1.477, 14.571], [3.947, 0.714, 7.919], [7.625, 8.797, 13.663], [9.305, 6.053, 7.441], [0.164, 0.815, 10.378], [6.349, 5.993, 7.396], [1.958, 4.835, 12.027], [4.895, 2.042, 11.694], [7.565, 9.588, 8.89], [6.233, 4.165, 5.459], [1.186, 7.382, 12.099], [6.339, 5.727, 5.79], [6.504, 0.295, 8.664], [4.96, 0.409, 9.136], [0.288, 7.829, 10.73], [2.498, 0.951, 5.774], [7.126, 8.416, 7.871], [6.422, 2.822, 6.327], [9.533, 4.225, 5.565], [9.87, 5.52, 12.096], [5.592, 7.169, 9.682], [2.319, 2.26, 11.239], [4.616, 9.57, 9.992], [5.906, 7.376, 8.101], [1.723, 3.198, 18.521], [8.814, 1.514, 18.852], [7.385, 6.767, 18.197], [8.71, 7.036, 22.347], [5.481, 6.208, 18.76], [1.706, 8.29, 20.762], [3.593, 4.403, 19.222], [1.71, 0.315, 20.957], [3.459, 9.702, 21.246], [5.209, 8.29, 20.764], [7.683, 2.613, 15.977], [10.462, 5.886, 22.77], [3.459, 3.079, 22.717], [8.709, 5.563, 20.961], [10.459, 8.326, 22.719], [5.208, 3.04, 20.761], [6.955, 3.078, 22.717], [6.959, 8.328, 22.722], [3.46, 0.639, 22.771], [10.051, 6.948, 18.828], [9.902, 5.36, 16.512], [4.276, 9.998, 17.438], [3.46, 4.451, 21.246], [10.459, 9.701, 21.249], [6.47, 9.557, 15.853], [1.865, 9.144, 18.156], [10.46, 3.078, 22.715], [6.958, 0.639, 22.776], [1.71, 3.041, 20.761], [7.018, 9.494, 19.048], [0.135, 4.371, 19.133], [3.46, 5.888, 22.773], [3.067, 1.386, 14.784], [8.708, 8.29, 20.764], [5.211, 0.315, 20.957], [0.476, 10.181, 17.122], [3.499, 2.275, 17.872], [5.208, 5.565, 20.958], [1.044, 5.951, 14.261], [6.959, 9.701, 21.251], [3.947, 9.4, 14.442], [1.711, 7.035, 22.344], [5.307, 3.088, 18.623], [9.921, 10.01, 19.052], [6.097, 0.058, 17.538], [8.708, 0.314, 20.962], [4.093, 7.374, 18.244], [5.21, 1.786, 22.345], [5.759, 2.129, 16.59], [8.709, 1.786, 22.346], [5.209, 7.036, 22.347], [6.958, 5.889, 22.771], [1.921, 3.926, 16.518], [3.586, 2.865, 15.882], [0.421, 1.702, 18.332], [10.46, 0.638, 22.772], [1.71, 1.788, 22.344], [1.558, 9.186, 15.615], [9.431, 8.921, 16.725], [3.113, 8.498, 16.738], [6.958, 4.452, 21.246], [4.504, 4.137, 14.668], [10.46, 4.452, 21.245], [7.037, 4.251, 15.065], [6.778, 4.47, 19.217], [8.578, 3.234, 17.66], [8.693, 8.386, 18.528], [1.712, 5.566, 20.954], [9.034, 5.255, 18.189], [3.455, 8.329, 22.716], [8.708, 3.04, 20.762], [5.753, 8.44, 14.167], [1.075, 5.546, 15.994], [8.215, 0.756, 17.116], [4.303, 3.591, 11.851], [5.404, 6.833, 15.201], [1.129, 1.157, 11.784], [1.524, 7.266, 18.858], [0.276, 1.073, 15.688], [1.967, 6.714, 16.933], [5.236, 4.793, 17.269], [6.678, 1.631, 18.999], [8.33, 9.759, 15.295], [8.628, 9.467, 12.418], [9.894, 9.948, 13.776], [9.474, 8.374, 11.416], [1.081, 8.824, 13.74], [5.975, 4.227, 13.086], [4.452, 0.85, 12.675], [5.617, 5.168, 15.594]]}, "structure_after_r2SCAN": {"cell_angstrom": [10.5, 10.5, 28.0], "elements": "Si O O O O O O O O O Si Si O Si O O O O O Si O O Si Si Si O O Si O O O O O Si Si Si Si O O O Si O Si O O Si O Si O O O O O O O Si Si O O Si O Si Si O O Si O O O O O Si Hf Hf O Hf Hf O O O Hf O Hf O O O O O O O O O O O Hf Hf O O O O O O O O O O O Hf O O O Hf O Hf Hf O Hf O O Hf O Hf Hf O O Hf O O Hf O O Hf Hf O Hf O O O Hf O Hf O O Hf Al O O O Al Mg O O O O Mg Al O O Mg Mg O Al", "tags": "010010000000111110100001100110100011110101010110101010110010011000011110111212122212222222211122112221121221121212111212122211122111212111121221111111111111111111", "positions_angstrom": [[1.001, 0.464, 6.222], [0.883, 9.026, 9.782], [0.733, 9.462, 5.596], [10.414, 1.648, 5.881], [1.824, 10.325, 12.647], [9.079, 9.995, 8.56], [3.467, 5.588, 7.435], [7.79, 6.24, 5.234], [2.524, 7.428, 5.609], [0.857, 7.606, 7.547], [3.625, 1.691, 6.686], [9.263, 5.832, 5.817], [8.122, 0.587, 11.864], [3.113, 0.19, 13.578], [6.27, 2.393, 12.253], [8.612, 3.319, 12.071], [7.038, 5.449, 12.084], [1.061, 4.887, 7.784], [0.108, 1.902, 13.036], [0.24, 6.236, 8.177], [2.949, 3.075, 7.173], [9.174, 3.035, 7.914], [0.988, 7.881, 5.945], [8.374, 4.842, 11.494], [2.691, 3.756, 11.14], [4.939, 6.402, 5.286], [7.831, 2.153, 5.856], [9.807, 1.078, 14.113], [0.156, 6.525, 9.757], [4.55, 7.909, 7.366], [4.822, 1.645, 10.151], [6.599, 3.22, 7.914], [0.977, 0.293, 7.828], [2.572, 4.368, 8.047], [7.759, 2.067, 11.545], [0.116, 10.323, 9.119], [0.734, 5.822, 12.59], [7.126, 9.065, 10.459], [10.41, 6.859, 5.224], [5.08, 8.152, 12.107], [3.802, 6.824, 6.401], [7.662, 2.204, 9.956], [9.294, 2.764, 6.29], [8.258, 4.683, 9.829], [5.089, 1.95, 6.018], [5.556, 8.442, 10.63], [2.863, 4.234, 9.616], [7.906, 3.385, 8.891], [8.231, 1.524, 14.394], [3.947, 0.714, 7.919], [7.348, 8.798, 13.474], [9.305, 6.053, 7.441], [0.058, 0.873, 10.31], [6.349, 5.993, 7.396], [1.833, 4.814, 11.978], [4.776, 2.015, 11.689], [7.565, 9.588, 8.89], [6.233, 4.165, 5.459], [1.126, 7.376, 12.044], [6.339, 5.727, 5.79], [6.504, 0.295, 8.664], [4.955, 0.41, 9.12], [0.256, 7.855, 10.688], [2.498, 0.951, 5.774], [7.126, 8.416, 7.871], [6.422, 2.822, 6.327], [9.533, 4.225, 5.565], [9.748, 5.56, 12.034], [5.587, 7.14, 9.668], [2.227, 2.248, 11.24], [4.588, 9.553, 9.924], [5.906, 7.376, 8.101], [1.323, 3.205, 18.312], [8.421, 1.527, 18.66], [6.996, 6.749, 17.949], [8.282, 7.036, 22.116], [5.092, 6.194, 18.538], [1.278, 8.291, 20.532], [3.181, 4.428, 19.003], [1.281, 0.316, 20.727], [3.031, 9.703, 21.016], [4.781, 8.291, 20.534], [7.336, 2.603, 15.783], [10.034, 5.887, 22.54], [3.031, 3.08, 22.487], [8.281, 5.564, 20.73], [10.031, 8.326, 22.489], [4.779, 3.04, 20.531], [6.527, 3.079, 22.486], [6.53, 8.329, 22.492], [3.032, 0.64, 22.54], [9.632, 6.958, 18.628], [9.55, 5.374, 16.294], [3.906, 10.052, 17.221], [3.031, 4.451, 21.016], [10.031, 9.701, 21.018], [6.177, 9.572, 15.672], [1.544, 9.182, 18.002], [10.032, 3.078, 22.485], [6.53, 0.639, 22.545], [1.281, 3.041, 20.531], [6.619, 9.499, 18.832], [-0.272, 4.38, 18.909], [3.032, 5.889, 22.543], [2.783, 1.365, 14.638], [8.28, 8.291, 20.534], [4.783, 0.315, 20.726], [0.129, 10.192, 16.978], [3.097, 2.268, 17.691], [4.78, 5.565, 20.727], [0.874, 5.956, 14.171], [6.53, 9.702, 21.02], [3.653, 9.348, 14.343], [1.282, 7.036, 22.114], [4.907, 3.073, 18.414], [9.531, 9.986, 18.862], [5.724, 0.08, 17.324], [8.28, 0.315, 20.731], [3.816, 7.418, 17.954], [4.782, 1.786, 22.114], [5.383, 2.135, 16.39], [8.281, 1.787, 22.116], [4.78, 7.036, 22.116], [6.529, 5.89, 22.54], [1.55, 3.94, 16.35], [3.235, 2.886, 15.699], [0.021, 1.7, 18.178], [10.032, 0.639, 22.541], [1.282, 1.788, 22.114], [1.205, 9.221, 15.457], [9.081, 8.936, 16.539], [2.764, 8.529, 16.544], [6.53, 4.452, 21.016], [4.163, 4.131, 14.493], [10.032, 4.452, 21.015], [6.707, 4.268, 14.913], [6.367, 4.462, 18.998], [8.196, 3.245, 17.46], [8.28, 8.386, 18.296], [1.284, 5.566, 20.724], [8.646, 5.266, 17.943], [3.027, 8.33, 22.486], [8.28, 3.04, 20.532], [5.491, 8.426, 14.05], [0.75, 5.553, 15.866], [7.838, 0.78, 16.921], [4.203, 3.573, 11.815], [5.133, 6.805, 15.035], [0.975, 1.186, 11.73], [1.076, 7.318, 18.652], [-0.044, 1.118, 15.58], [1.593, 6.744, 16.811], [4.814, 4.763, 17.066], [6.286, 1.631, 18.807], [8.039, 9.769, 15.085], [8.361, 9.437, 12.215], [9.616, 9.969, 13.67], [9.449, 8.413, 11.379], [0.779, 8.846, 13.587], [5.825, 4.286, 12.953], [4.308, 0.804, 12.647], [5.26, 5.144, 15.424]]}, "run_times": ["melt and quench of 2 cells with the learned potential PET-MAD, 64 runs (162 atoms): 2,383 to 5,736 s each on 4 vCPUs (AMD EPYC, Intel Xeon).", "r²SCAN relaxation, 128 runs (162 atoms): 90 to 1,083 s each on 16 vCPUs (AMD EPYC, Intel Xeon).", "HSE06 single point, 4 runs (162 atoms): 473 to 665 s each on 16 vCPUs (AMD EPYC, Intel Xeon)."]}